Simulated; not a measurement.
{"formula": "TaV3C2As2", "space_group": "P3m1", "property": "plasma frequency and Fermi velocity", "method": {"name": "r²SCAN", "program": "The DFT code and BoltzTraP2 26.3.1", "known_error": "In our tests on 28 metals, its plasma frequencies missed the measured ones by 13% in the median and were mostly too high, most of all in the magnets Fe and FeSn, at 1.7 and 2.6 times the measured."}, "notes": ["BoltzTraP2 interpolated the bands from 216 irreducible k-points. The sums over the Fermi surface are at 300 K, without spin–orbit coupling. The plasma frequency is Drude's, unscreened. All electrons are taken to have one mean free path λ, which isn't calculated. Correlations that make electrons heavier are left out."], "values": {"plasma_frequency_eV": 4.03, "rms_fermi_velocity_1e5_m_per_s": 4.0, "resistivity_times_mean_free_path_1e-16_ohm_m2": 12.7, "lowest_plasma_frequency_eV": 3.84, "highest_plasma_frequency_eV": 4.37, "resistivity_times_mean_free_path_along_best_axis_1e-16_ohm_m2": 11.1, "resistivity_times_mean_free_path_along_worst_axis_1e-16_ohm_m2": 13.7}, "structure": {"cell": {"a": 3.177, "c": 11.356}, "sites": [["Ta", "1a", 0, 0, 0], ["V", "1a", 0, 0, 0.3216], ["V", "1b", "1/3", "2/3", 0.4982], ["V", "1b", "1/3", "2/3", 0.808], ["C", "1c", "2/3", "1/3", 0.41], ["C", "1c", "2/3", "1/3", 0.8959], ["As", "1a", 0, 0, 0.6532], ["As", "1b", "1/3", "2/3", 0.1683]], "relaxed_in": "r²SCAN", "starting_structure": "a calculated one from the Open Quantum Materials Database"}, "ground_state": {"method": "r²SCAN", "program": "dft", "energy_above_hull_meV_per_atom": 35, "magnetic_order": "none"}, "notes_on_the_results": {"notes": ["The plasma frequency is 3.84 eV in the ab plane and 4.37 along c, with a root mean square of 4.03. On their own k-mesh, these sums have 0.48 states per eV and atom at the Fermi level.", "The resistivity times λ is 13.7 × 10⁻¹⁶ Ω m² in the ab plane and 11.1 along c, with a harmonic mean of 12.7."]}, "run_times": {"this_property": ["r²SCAN single point with band energies, 2 runs (8 atoms, 576 k-points): 17 s (bands at 100 k-points) and 25 s (bands at 216 k-points) on 4 vCPUs (AMD EPYC).", "r²SCAN single point with band energies (8 atoms, 576 k-points, bands at 320 k-points): 11 s on 16 vCPUs (AMD EPYC).", "BoltzTraP2, band interpolation and Boltzmann transport, 2 runs (8 atoms, 5 bands): 4 s (100 irreducible k-points) and 4 s (216 irreducible k-points) on 4 vCPUs (AMD EPYC).", "Together these used 6.3 vCPU-minutes."]}}